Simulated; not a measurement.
{"title": "H₂O breaking the Si–Si back bond of (*Si)₂(*SiH)Si(NH₂), on Si(100)-(2×1), with one NH₂ and one H on each dimer, and every NH₂ on the same side of the row", "sort": "cleavage of a back bond", "process": "chemical etching, by neutral molecules or atoms in a vacuum, with no ions, light or solvent", "equation": "(*Si)₂(*SiH)Si(NH₂) + H₂O(g) → (*Si)(*SiH)Si(NH₂)(OH) + *SiH", "notation": "A star marks an atom that is bound to the rest of the solid, a dot a dangling bond, and (g) one molecule or atom in the gas.", "surface": "Si(100)-(2×1), with one NH₂ and one H on each dimer, and every NH₂ on the same side of the row.", "molecules": ["H₂O, water"], "series": [{"series": "A molecule breaks one of a surface atom's bonds (the proton's relay: none; the surface: Si(100)-(2×1), with one NH₂ and one H on each dimer, and every NH₂ on the same side of the row; the site: 1; the bond: to *Si (a back bond); the atom's end groups: (NH₂); the atom's bonds to the solid: 3)", "what_changes": "the etchant", "here": "H₂O"}, {"series": "A molecule breaks one of a surface atom's bonds (the etchant: H₂O; the surface: Si(100)-(2×1), with one NH₂ and one H on each dimer, and every NH₂ on the same side of the row; the site: 1; the bond: to *Si (a back bond); the atom's end groups: (NH₂); the atom's bonds to the solid: 3)", "what_changes": "the proton's relay", "here": "none"}, {"series": "A molecule breaks one of a surface atom's bonds (the etchant: H₂O; the proton's relay: none; the surface: Si(100)-(2×1), with one NH₂ and one H on each dimer, and every NH₂ on the same side of the row; the site: 1; the atom's end groups: (NH₂); the atom's bonds to the solid: 3; the kind of bond: one to the solid)", "what_changes": "the bond", "here": "to *Si (a back bond)"}, {"series": "A molecule breaks one of a surface atom's bonds (the etchant: H₂O; the proton's relay: none; the atom's end groups: (NH₂); the atom's bonds to the solid: 3; the kind of bond: one to the solid)", "what_changes": "the surface and its site, and where an atom has unlike bonds the one that breaks", "here": "Si(100)-(2×1), with one NH₂ and one H on each dimer, and every NH₂ on the same side of the row; site 1; (*Si)₂(*SiH)Si(NH₂); bond to *Si (a back bond)"}], "method": {"slab": "The slab was cut from the bulk crystal, with 7 atomic layers and an H-capped back. The lowest 2 layers and their H are held. The top's arrangement is the lowest in DFT of several that annealing with the learned potential PET-MAD-S proposed. For this record DFT relaxed all but the 32 held atoms of the slab's 88 (Si₅₆N₄H₂₈), in a periodic cell of 10.87 by 10.87 Å at 90° (1.18 nm²) that is 25 Å high. The cell's sides and the held atoms' places were set beforehand, with our DFT code, another plane-wave PAW code.", "dft": "Plane-wave PAW DFT in VASP 6.6.1, with a cutoff of 500 eV, a 2×2 mesh of k-points shifted from Γ by 0.5 and 0.5 of a step, Gaussian smearing of 0.01 eV and a dipole correction. Each gas is one molecule in a box, at the same cutoff. The PAW datasets are VASP's H_GW, N_GW_new, O_GW_new and Si, whose projectors are applied in real space on slabs. Structures were converged on r²SCAN+rVV10's own forces, to 0.03 eV/Å unless a doubt says otherwise, by our optimiser, in which a learned potential only chooses the next point. A few later relaxations took BFGS steps instead. Each energy is then a single point from a fresh start, with its total moment held at a whole number. Where a closed shell on a slab had orbitals that polarise easily, or a narrow gap, a start with opposed moments was tried too, and a triplet if that won, if the gap was narrow or, in r²SCAN+rVV10, if one atom had filled and empty levels close together. A molecule with a small gap was tried at other total moments. Other methods began from r²SCAN+rVV10's moments, and on a slab kept an open shell's total. The lowest state is given, and that search can miss a lower one. The values in HSE06-D3(BJ), rev-vdW-DF2 and RPBE are such single points on r²SCAN+rVV10's structures, and not those methods' own minima or saddles. RPBE has no dispersion term, so can put a state that dispersion binds, as it does a large adsorbed molecule, far too high. Short launches in RPBE start each run, seed its spins, and print the charges of r²SCAN+rVV10's orbitals, which they then hold still. Their energies and forces, of which VASP can warn, aren't used. HSE06's exact exchange is on VASP's coarser grid (PRECFOCK = Fast), which by an estimate puts about 1% of such cases off by 0.02 to 0.05 eV, or over 10% of a small value.", "search": "Paths were searched with the potential PET-MAD (PET-MAD-S 1.6, learned from r²SCAN without spin), with D3(BJ) added. From 2 choices of reacting atoms it relaxed 312 poses with the bonds half made, tried to climb from 30 of them to saddles, and drove the bonds from 30 other starts, and found 31 paths, repeats included. 6 of the lowest paths were then tried in DFT. A path, or another reaction altogether, may exist. Beside those counts, a second search from 33 new starts, with another learned potential, offered DFT two further paths.", "zero_point_terms": "They are harmonic, from the vibrations of 14 atoms at and around the reacting bonds, with all the others held. DFT's are from central differences of 0.03 Å, which soften the turning of an X–H, so that a free H₂'s or HF's reads up to about 200i cm⁻¹. "}, "known_errors": ["Where 17 saddles from the same search were set against experiments, mostly for small molecules on silicon and metals, r²SCAN+rVV10's energy from the gas was off by 0.38 eV on average (70% of their mean size), and too low in 16. Against seven measured activation energies of eliminations from silanes, halodisilanes and germanes in the gas, r²SCAN+rVV10 with zero-point terms was off by 0.18 eV on average (8%), and missed our mark on the changes between like reactions (0.28 eV off, or about 100% of their mean size). On those molecules ωB97M-V (7%) and CCSD(T) (5%) met our marks. The highest step of one atom's removal didn't predict the measured activation energies of eight whole etches of Si and SiO₂, and missed our mark. Three of those, all by halogens or their atoms, had a stage for which no path to a stable product was found, and the other five were off by 0.8 eV on average (about 80%). These checks, and any counts of repeated searches, are from calculations in our DFT code, another code. The quickest 26 of 28 steps that were searched afresh in both codes had the same sort of outcome, though in one a search found only a part of the path. Their r²SCAN+rVV10 barriers and other energies differed by a mean 0.018 eV (under 2%), and by at most 0.05 eV but for two reaction energies (0.13 and 0.28 eV), whose searches probably found different products. The other 2 weren't compared.", "In a random 44 steps with a whole barrier, a harder search from another seed moved that by a mean 0.04 eV (3%), and lowered no highest saddle by over 0.05 eV, but in two it found only a barrier 0.3 or 0.5 eV (5 or 48%) higher. Of eight with a partial or stray path, it lowered one by 1.05 eV (75% of those barriers' mean). Of 11 with no barrier, it gave a saddle in one. ", "Energies are electronic ones, extrapolated to no smearing, with no zero-point, thermal or entropy terms and no spin–orbit coupling. They hold for this slab and coverage, and the slab's size wasn't varied for this case."], "reacting_bonds": {"mechanism_searched": "The reacting Si atom gains OH, and the Si atom from which it parts gains H.", "where_the_product's_search_began": "directly", "bonds_to_form": ["Si49–O89", "Si48–H90"], "bonds_to_break": ["O89–H90", "Si49–Si48"]}, "outcome": "No path for this step was found, so the barrier is unknown. The search ended thus: “The search hadn't ended after 540 DFT calculations.” The product is the lowest that a separate search with the potential found, relaxed by DFT. That was the first search's, and a lower one was then found.", "values": [{"quantity": "barrier", "definition": "No path was found.", "eV": null}, {"quantity": "adsorption energy", "definition": "The energy of the adsorbed complex less that of the reactants apart. It's negative where the gas binds, before it reacts. Only places near the reacting sites were searched.", "eV": {"r²SCAN+rVV10": -0.56, "HSE06-D3(BJ)": -0.53, "rev-vdW-DF2": -0.52, "RPBE": -0.1}, "agreement": "The slab's 3 methods with dispersion agree on the sign, and span 0.04 eV, or 7% of r²SCAN+rVV10's value. RPBE, without dispersion, has the same sign as r²SCAN+rVV10.", "zero_point_term_to_add_eV": {"r²SCAN+rVV10": 0.09}}, {"quantity": "reaction energy", "definition": "The energy of the surface after the step less that of the reactants apart. It's negative where the step releases energy.", "eV": {"r²SCAN+rVV10": -0.44, "HSE06-D3(BJ)": -0.25, "rev-vdW-DF2": -0.35, "RPBE": 0.23}, "agreement": "The slab's 3 methods with dispersion agree on the sign, and span 0.19 eV, or 43% of r²SCAN+rVV10's value. RPBE, without dispersion, has the opposite sign to r²SCAN+rVV10.", "zero_point_term_to_add_eV": {"r²SCAN+rVV10": 0.03}}, {"quantity": "reaction energy to the lowest product found", "definition": "The same equation's energy, to the lowest product found, which another step's search on this surface had reached, and DFT relaxed again here. No path to that product was calculated. This case's series take this value. Its route or site: directly. In it Si48 is bonded to H90, Si36, Si33 and Si56; Si49 is bonded to O89, N73, Si52 and Si41; O89 is bonded to H91 and Si49; H90 is bonded to Si48.", "eV": {"r²SCAN+rVV10": -0.53, "HSE06-D3(BJ)": -0.33, "rev-vdW-DF2": -0.43, "RPBE": 0.15}, "agreement": "The slab's 3 methods with dispersion agree on the sign, and span 0.20 eV, or 38% of r²SCAN+rVV10's value. RPBE, without dispersion, has the opposite sign to r²SCAN+rVV10."}], "states": {"about": "All of these are r²SCAN+rVV10's, unless a key names another method. An atom's number is its place in the cell, and a bonded neighbour is any atom within about 1.3 times the sum of the covalent radii, which at a saddle can be a mere contact. Energies count from the surface before the step, with any arriving gas far away. Stiff vibrations are the harmonic ones above 1300 cm⁻¹, of the atoms around the reacting bonds alone. A slab's gap and edges are those of the whole thin slab at its k-points, surface states and underside included, so they aren't the material's own. Those points omit Γ, so they can overstate even the slab's gap, and serve only to compare states. Where a molecule has no bound empty level, its LUMO is a state of its box. The dipole is the whole cell's, and is positive where its positive end is on top. Bader's charges are left out where their basins were doubtful, and on a slab with covalent bonds between like atoms, where their signs can mislead. Hirshfeld's are on another scale, and are usually several times smaller. ", "in_order": [{"state": "the surface before the step", "is": "a minimum", "lengths_Å": {"Si49–Si48": 2.37}, "stiff_vibrations_per_cm": [1567, 2123, 3480, 3566], "bonded_neighbours_Å": {"Si48": "Si36 2.35, Si56 2.36, Si49 2.37, Si33 2.38", "Si49": "N73 1.74, Si41 2.36, Si48 2.37, Si52 2.42"}, "hirshfeld_charges_e": {"Si48": -0.02, "Si49": 0.15}, "gap_eV": {"r²SCAN+rVV10": 1.52, "HSE06-D3(BJ)": 1.96}, "band_edges_from_the_vacuum_eV": {"r²SCAN+rVV10": {"highest_filled": -4.53, "lowest_empty": -3.02}, "HSE06-D3(BJ)": {"highest_filled": -4.82, "lowest_empty": -2.86}}, "dipole_e_Å": 0.43}, {"state": "the arriving gas", "is": "a molecule of H₂O", "lengths_Å": {"O89–H90": 0.96}, "stiff_vibrations_per_cm": [1629, 3778, 3882], "bonded_neighbours_Å": {"O89": "H90 0.96, H91 0.96", "H90": "O89 0.96"}, "hirshfeld_charges_e": {"O89": -0.31, "H90": 0.15}, "homo_lumo_gap_eV": {"r²SCAN+rVV10": 7.19, "HSE06-D3(BJ)": 7.95}}, {"state": "the adsorbed complex", "is": "a minimum off the path, the lowest that was found with the gas whole, which may lie at another site", "energy_eV": -0.56, "lengths_Å": {"O89–H90": 0.96, "H91–N86": 1.89, "O89–H75": 2.03}, "stiff_vibrations_per_cm": [1569, 1639, 2101, 3355, 3431, 3573, 3796], "bonded_neighbours_Å": {"H75": "N73 1.02", "N86": "H88 1.02, H87 1.02, Si56 1.76", "O89": "H90 0.96, H91 0.98", "H90": "O89 0.96", "H91": "O89 0.98"}, "hirshfeld_charges_e": {"H75": 0.09, "N86": -0.27, "O89": -0.28, "H90": 0.12, "H91": 0.1}, "gap_eV": {"r²SCAN+rVV10": 1.52, "HSE06-D3(BJ)": 1.96}, "dipole_e_Å": 0.47}, {"state": "the surface after the step", "is": "a minimum", "energy_eV": -0.44, "lengths_Å": {"Si49–O89": 1.64, "Si48–H90": 1.49, "O89–H90": 2.41, "Si49–Si48": 3.65}, "stiff_vibrations_per_cm": [1552, 2096, 2159, 3440, 3498, 3590], "bonded_neighbours_Å": {"Si48": "H90 1.49, Si36 2.32, Si33 2.33, Si56 2.34", "Si49": "O89 1.64, N73 1.74, Si52 2.41, Si41 2.48", "O89": "H91 0.98, Si49 1.64", "H90": "Si48 1.49"}, "hirshfeld_charges_e": {"Si48": 0.04, "Si49": 0.3, "O89": -0.3, "H90": -0.09}, "gap_eV": {"r²SCAN+rVV10": 1.61, "HSE06-D3(BJ)": 2.06}, "band_edges_from_the_vacuum_eV": {"r²SCAN+rVV10": {"highest_filled": -4.61, "lowest_empty": -3.0}, "HSE06-D3(BJ)": {"highest_filled": -4.94, "lowest_empty": -2.87}}, "dipole_e_Å": 0.38}]}, "structures": {"about": "Positions in Å of the reacting groups and the atoms that hold them, with the vacuum along +z. The minima and saddles are r²SCAN+rVV10's. The slab is periodic in its plane, so two bonded atoms may be printed a cell apart.", "the surface before the step": "Si33 0.00 5.43 12.48; Si36 2.72 2.72 12.23; Si41 4.17 6.73 13.72; Si48 1.45 4.01 13.72; Si49 3.24 4.95 14.96; Si52 4.93 3.23 14.93; Si56 0.52 2.24 14.96; N73 2.94 5.45 16.61", "the surface after the step": "Si33 -0.07 5.45 12.37; Si36 2.76 2.71 12.18; Si41 4.20 6.68 13.96; Si48 1.33 3.98 13.52; Si49 3.95 5.06 15.81; Si52 5.09 3.10 15.02; Si56 0.54 2.26 14.90; N73 4.96 5.64 17.10; O89 2.56 4.89 16.68; H90 2.21 4.90 14.29; H91 1.90 4.20 16.53"}, "run_times": ["search for the step's paths with the learned potential PET-MAD and D3(BJ), 2 runs (91 atoms): 3,367 to 3,720 s each on 16 vCPUs (AMD EPYC).", "starts for a second search with the learned potential PET-MAD and D3(BJ), 2 runs (91 atoms): 233 to 314 s each on 8 vCPUs (AMD EPYC).", "searches for saddles and their ends with a learned potential, and not DFT, 2 runs (91 atoms): 23 to 57 s each on one shared H100.", "single points on a second search's paths with the learned potential PET-MAD and D3(BJ), 2 runs (91 atoms): 64 to 83 s each on 4 vCPUs (AMD EPYC, Intel Xeon).", "r²SCAN+rVV10 relaxation in VASP, with the learned potential PET-MAD choosing the steps, 10 runs (88 to 91 atoms): 324 to 1,674 s each on 32 vCPUs (AMD EPYC, Intel Xeon).", "r²SCAN+rVV10 single point in VASP, after a rough start in RPBE, 11 runs (88 to 91 atoms): 212 to 381 s each on 32 vCPUs (AMD EPYC, Intel Xeon).", "r²SCAN+rVV10 relaxation of a molecule in VASP, with the learned potential PET-MAD choosing the steps (3 atoms): 79 s on 8 vCPUs (AMD EPYC).", "r²SCAN+rVV10 single point of a molecule in VASP, after a rough start in RPBE (3 atoms): 91 s on 8 vCPUs (AMD EPYC).", "r²SCAN+rVV10 search for saddles and their ends in VASP, with the learned potential PET-MAD choosing the steps, 2 runs (91 atoms): 55,025 to 86,523 s each on 32 vCPUs (AMD EPYC, Intel Xeon).", "search for the lowest product with the learned potential PET-MAD and D3(BJ) (91 atoms): 457 s on 16 vCPUs (AMD EPYC).", "r²SCAN+rVV10 relaxation in VASP, by BFGS steps (91 atoms): 1,217 s on 32 vCPUs (AMD EPYC).", "rev-vdW-DF2 single point in VASP, after a rough start in RPBE, 5 runs (88 to 91 atoms): 265 to 330 s each on 16 vCPUs (AMD EPYC, Intel Xeon).", "RPBE single point in VASP, after a rough start in RPBE, 5 runs (88 to 91 atoms): 137 to 203 s each on 16 vCPUs (AMD EPYC, Intel Xeon).", "HSE06-D3(BJ) single point in VASP, after a rough start in RPBE, 5 runs (88 to 91 atoms): 564 to 1,264 s each on 32 vCPUs (AMD EPYC, Intel Xeon).", "rev-vdW-DF2 single point of a molecule in VASP, after a rough start in RPBE (3 atoms): 38 s on 8 vCPUs (Intel Xeon).", "RPBE single point of a molecule in VASP, after a rough start in RPBE (3 atoms): 19 s on 8 vCPUs (Intel Xeon).", "HSE06-D3(BJ) single point of a molecule in VASP, after a rough start in RPBE (3 atoms): 25 s on 8 vCPUs (Intel Xeon).", "r²SCAN+rVV10 force constants by finite differences in VASP, 4 runs (88 to 91 atoms): 5,410 to 12,652 s each on 32 vCPUs (AMD EPYC).", "r²SCAN+rVV10 force constants by finite differences in VASP (3 atoms): 425 s on 8 vCPUs (Intel Xeon)."]}